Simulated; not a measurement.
{"formula": "LaY3(BO3)4", "space_group": "R32", "property": "spin–orbit splittings at the band edges", "method": {"name": "r²SCAN with spin–orbit coupling", "program": "dft", "known_error": "In our tests on 11 semiconductors with no atom heavier than tellurium, r²SCAN's split-off energies were typically 5% under the measured ones (in Carrier and Wei, arXiv:cond-mat/0403409), while its gaps are usually too narrow, and its spin splittings have had only one test against measurement (Sakano et al., arXiv:1205.3005)."}, "notes": ["The bands, and so the gap, were made self-consistent with spin–orbit coupling, with no atom moved.", "Coordinates of k are in the reciprocal axes of the conventional cell.", "The remaining notes are on the crystal's structure and ground state.", "The gap in r²SCAN is typically 20 to 30% too narrow, by our tests."], "structure": {"cell": {"a": 10.147, "c": 8.536}, "sites": [["La", "3a", 0, 0, 0], ["Y", "9d", 0.5375, 0, 0], ["B", "3b", 0, 0, 0.5], ["B", "9e", 0.4609, 0, 0.5], ["O", "9e", 0.5962, 0, 0.5], ["O", "9e", 0.8646, 0, 0.5], ["O", "18f", 0.0061, 0.2018, 0.1731]], "relaxed_in": "r²SCAN", "starting_structure": "a calculated one from the Alexandria database"}, "values": {"r²SCAN_gap_without_the_coupling_eV": 4.78, "r²SCAN_gap_with_the_coupling_eV": 4.71, "valence_top_at": "Γ", "conduction_bottom_at": "near k = (0, 0.04, 0.08)", "valence_spin_splitting_meV": 0, "valence_spin_splitting_coefficient_α_eV_Å": "under 0.05", "conduction_spin_splitting_meV": 7, "conduction_spin_splitting_coefficient_α_eV_Å": 0.06}, "ground_state": {"method": "r²SCAN", "program": "dft", "energy_above_hull_meV_per_atom": 45, "magnetic_order": "none"}, "notes_on_the_results": {"notes": ["Without the coupling, neither edge is a threefold level that lies clear of the other bands, so no split-off energy is given.", "Spins at the valence edge: the band's two branches lie within 1 meV of each other. Near Γ they have no splitting that is linear in k, or one with a coefficient under 0.05 eV Å. The fit gives about 0.014, which is too small to be resolved here.", "Spins at the conduction edge: the band's two branches lie 6.9 meV apart. The edge lies 0.068 Å⁻¹ from Γ, where time reversal makes them meet, and 1.5 meV lower than the band there. Near Γ they part by 2αk, with a linear coefficient α of 0.06 eV Å along [0 0 1] and under 0.05 across it. The spins keep mostly to one axis, along [0 0 1]. Their component along it makes up 94% of their squared length, with each direction of k weighted by its splitting squared. But the spin–orbit field that splits the branches keeps less to one axis than the spins do, since they follow it more fully along some axes than along others. The field's share, which is the largest α² over the sum of α² along α's three principal axes, is 55%, and counts as the overall share. Rashba's pattern makes up 0% of the spins' squared length, with the same weights."]}, "run_times": {"this_property": ["r²SCAN+SOC single point with band energies (20 atoms, 54 k-points, with a search for the band edges over many further k-points): 35 s on 16 vCPUs (AMD EPYC)."]}}